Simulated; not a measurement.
{"material": "amorphous P₀.₅Ti₀.₅O₁.₉₃N₀.₂₁ on GaN", "family": "amorphous insulators on GaN and silicon carbide", "design": {"channel": "GaN", "host": "Ti", "guest": "P", "share": 0.5, "nitrogen": 0.1}, "what": "one periodic stack of amorphous P₀.₅Ti₀.₅O₁.₉₃N₀.₂₁ and GaN(0001), with two interfaces", "formula": "Ga120Ti18H18N128O78P18", "method": "Quenched from the melt with the learned potential PET-MAD, and partly relaxed in r²SCAN with the channel's inner planes held. The barriers use this stack's line-up, HSE06 edges for the channel, and dielectric-dependent PBE0 edges for the vibrating glass. The channel is two mirrored halves, whose backs are capped with hydrogen and face each other across a gap.", "check_against_measurements": {"summary": "Barriers for holes were compared with 18 photoemission values from three groups, mostly of simple oxides on GaN. A change of insulator within one group's values was 0.63 eV off, against 1.03 eV for predicting no change, but among the metal oxides alone it was hardly better than predicting no change. Barriers for electrons failed the same check (1.6 eV off, no better than no change), and oxynitrides, the interface's own dipole and the other properties are unchecked.", "properties": {"barrier for holes": {"bar": "missed, with an error in a change of 0.63 eV, where 0.5 was allowed and predicting no change gives 1.03", "least_change_taken_as_resolved": "0.65 eV"}}, "failed": {"barrier for electrons": "an error in a change of 1.63 eV, against a bar of 0.50 and 1.60 for predicting no change"}}, "known_limit": "Against 12 measured cases on GaN and SiC, ten of this method's conduction edges were within about 0.8 eV, as often high as low. MgO's was about 3 eV too low, and that of an oxide of Al and Ti 1.5 eV too high. So a change in the barrier for electrons between insulators was no better than predicting none.", "caveats": ["By our own rule, a cell is partly crystallised if its cations' strongest Bragg peak is over half a perfect crystal's. Glassy ones have 0.15 to 0.4 of it, and some lie between.", "The hybrid's gaps of these glasses can miss those of real films by about 2 eV either way. Silica's is 9.9 eV against a measured 8.9 (Afanas'ev and Stesmans, 2000), and MgO's barriers on GaN are 2.3 eV for holes and 0.1 for electrons, against a measured 1.2 and 2.8 (Supardan and colleagues, 2019)."], "against_photoemission": "This very pair wasn't compared. In the check's TiO₂ on GaN, the insulator's conduction edge over the channel's valence edge is 0.53 eV above one group's measured value, and the barrier for holes is 0.34 eV above one group's measured value. Nitrogen moves the valence edge, and this design may miss by another amount.", "quench_ps": 13.8, "partly_crystallised": false, "strongest_bragg_peak_of_the_cations": 0.258, "barriers_ev": {"electrons": 2.577, "holes": -0.189}, "r2scan_gap_at_one_k_point_ev": 1.016, "largest_force_left_ev_angstrom": 0.127, "structure_from_learned_potential": {"lattice_angstrom": [[9.567, 5.524, 0.0], [-9.567, 5.524, 0.0], [0.0, 0.0, 46.644]], "sites_fractional": [["Ga", 0.0065, 0.5007, 0.6031], ["Ga", 0.164, 0.8331, 0.6006], ["Ga", 0.9979, 0.0015, 0.5994], ["Ga", 0.1695, 0.3384, 0.594], ["Ga", 0.3386, 0.6781, 0.5983], ["Ga", 0.3289, 0.1661, 0.602], ["Ga", 0.5042, 0.5042, 0.6053], ["Ga", 0.6694, 0.84, 0.6002], ["Ga", 0.5082, 0.0201, 0.6003], ["Ga", 0.6525, 0.328, 0.6014], ["Ga", 0.8357, 0.6646, 0.6018], ["Ga", 0.8326, 0.171, 0.6009], ["N", 0.1662, 0.6679, 0.5873], ["N", 0.3312, 0.0008, 0.5885], ["N", 0.1652, 0.1686, 0.5868], ["N", 0.3373, 0.5064, 0.5877], ["N", 0.507, 0.8484, 0.5871], ["N", 0.4875, 0.3316, 0.5872], ["N", 0.6688, 0.6696, 0.5893], ["N", 0.8353, 0.0062, 0.5872], ["N", 0.6739, 0.175, 0.5847], ["N", 0.8357, 0.4961, 0.5896], ["N", 0.9969, 0.8334, 0.5874], ["N", 0.0014, 0.3353, 0.5874], ["Ga", 0.1657, 0.6663, 0.5455], ["Ga", 0.3333, 0.0002, 0.5459], ["Ga", 0.1671, 0.1657, 0.5447], ["Ga", 0.3363, 0.502, 0.5452], ["Ga", 0.5021, 0.8366, 0.5453], ["Ga", 0.4983, 0.3332, 0.546], ["Ga", 0.6667, 0.6662, 0.5466], ["Ga", 0.8334, 0.0011, 0.5455], ["Ga", 0.6674, 0.1677, 0.5444], ["Ga", 0.8336, 0.4987, 0.5467], ["Ga", 0.9989, 0.8325, 0.5455], ["Ga", 0.9981, 0.3335, 0.545], ["N", 0.0, 0.5, 0.5321], ["N", 0.1667, 0.8333, 0.5321], ["N", 0.0, 0.0, 0.5321], ["N", 0.1667, 0.3333, 0.5321], ["N", 0.3333, 0.6667, 0.5321], ["N", 0.3333, 0.1667, 0.5321], ["N", 0.5, 0.5, 0.5321], ["N", 0.6667, 0.8333, 0.5321], ["N", 0.5, 0.0, 0.5321], ["N", 0.6667, 0.3333, 0.5321], ["N", 0.8333, 0.6667, 0.5321], ["N", 0.8333, 0.1667, 0.5321], ["Ga", 0.0, 0.5, 0.4902], ["Ga", 0.1667, 0.8333, 0.4902], ["Ga", 0.0, 0.0, 0.4902], ["Ga", 0.1667, 0.3333, 0.4902], ["Ga", 0.3333, 0.6667, 0.4902], ["Ga", 0.3333, 0.1667, 0.4902], ["Ga", 0.5, 0.5, 0.4902], ["Ga", 0.6667, 0.8333, 0.4902], ["Ga", 0.5, 0.0, 0.4902], ["Ga", 0.6667, 0.3333, 0.4902], ["Ga", 0.8333, 0.6667, 0.4902], ["Ga", 0.8333, 0.1667, 0.4902], ["N", 0.1667, 0.6667, 0.4764], ["N", 0.3333, 1.0, 0.4764], ["N", 0.1667, 0.1667, 0.4764], ["N", 0.3333, 0.5, 0.4764], ["N", 0.5, 0.8333, 0.4764], ["N", 0.5, 0.3333, 0.4764], ["N", 0.6667, 0.6667, 0.4764], ["N", 0.8333, 1.0, 0.4764], ["N", 0.6667, 0.1667, 0.4764], ["N", 0.8333, 0.5, 0.4764], ["N", 0.0, 0.8333, 0.4764], ["N", 1.0, 0.3333, 0.4764], ["Ga", 0.1667, 0.6667, 0.4345], ["Ga", 0.3333, 1.0, 0.4345], ["Ga", 0.1667, 0.1667, 0.4345], ["Ga", 0.3333, 0.5, 0.4345], ["Ga", 0.5, 0.8333, 0.4345], ["Ga", 0.5, 0.3333, 0.4345], ["Ga", 0.6667, 0.6667, 0.4345], ["Ga", 0.8333, 1.0, 0.4345], ["Ga", 0.6667, 0.1667, 0.4345], ["Ga", 0.8333, 0.5, 0.4345], ["Ga", 0.0, 0.8333, 0.4345], ["Ga", 1.0, 0.3333, 0.4345], ["N", 0.0, 0.5, 0.4208], ["N", 0.1667, 0.8333, 0.4208], ["N", 0.0, 0.0, 0.4208], ["N", 0.1667, 0.3333, 0.4208], ["N", 0.3333, 0.6667, 0.4208], ["N", 0.3333, 0.1667, 0.4208], ["N", 0.5, 0.5, 0.4208], ["N", 0.6667, 0.8333, 0.4208], ["N", 0.5, 0.0, 0.4208], ["N", 0.6667, 0.3333, 0.4208], ["N", 0.8333, 0.6667, 0.4208], ["N", 0.8333, 0.1667, 0.4208], ["Ga", 0.0, 0.5, 0.3788], ["Ga", 0.1667, 0.8333, 0.3788], ["Ga", 0.0, 0.0, 0.3788], ["Ga", 0.1667, 0.3333, 0.3788], ["Ga", 0.3333, 0.6667, 0.3788], ["Ga", 0.3333, 0.1667, 0.3788], ["Ga", 0.5, 0.5, 0.3788], ["Ga", 0.6667, 0.8333, 0.3788], ["Ga", 0.5, 0.0, 0.3788], ["Ga", 0.6667, 0.3333, 0.3788], ["Ga", 0.8333, 0.6667, 0.3788], ["Ga", 0.8333, 0.1667, 0.3788], ["N", 0.1667, 0.6667, 0.3651], ["N", 0.3333, 1.0, 0.3651], ["N", 0.1667, 0.1667, 0.3651], ["N", 0.3333, 0.5, 0.3651], ["N", 0.5, 0.8333, 0.3651], ["N", 0.5, 0.3333, 0.3651], ["N", 0.6667, 0.6667, 0.3651], ["N", 0.8333, 1.0, 0.3651], ["N", 0.6667, 0.1667, 0.3651], ["N", 0.8333, 0.5, 0.3651], ["N", 0.0, 0.8333, 0.3651], ["N", 1.0, 0.3333, 0.3651], ["H", 0.3333, 1.0, 0.3432], ["H", 0.1667, 0.1667, 0.3432], ["H", 0.3333, 0.5, 0.3432], ["H", 0.5, 0.8333, 0.3432], ["H", 0.6667, 0.6667, 0.3432], ["H", 0.6667, 0.1667, 0.3432], ["H", 0.8333, 0.5, 0.3432], ["H", 0.0, 0.8333, 0.3432], ["H", 1.0, 0.3333, 0.3432], ["Ga", 0.9991, 0.4964, 0.9996], ["Ga", 0.1609, 0.8318, 0.9998], ["Ga", 0.9972, 0.9979, 0.9999], ["Ga", 0.1655, 0.3336, 0.0016], ["Ga", 0.3303, 0.6713, 0.9975], ["Ga", 0.3247, 0.1626, 0.0047], ["Ga", 0.4966, 0.4971, 0.9998], ["Ga", 0.6657, 0.8368, 0.9968], ["Ga", 0.4972, 0.9983, 0.0026], ["Ga", 0.662, 0.3313, 0.0051], ["Ga", 0.8347, 0.6674, 0.9995], ["Ga", 0.839, 0.169, 0.0018], ["N", 0.1622, 0.6652, 0.0131], ["N", 0.3294, 0.997, 0.0148], ["N", 0.158, 0.1648, 0.0155], ["N", 0.3341, 0.5049, 0.0124], ["N", 0.5, 0.8324, 0.0132], ["N", 0.4972, 0.3322, 0.0153], ["N", 0.6645, 0.6672, 0.0111], ["N", 0.8293, 0.9972, 0.0133], ["N", 0.6673, 0.1665, 0.0133], ["N", 0.8309, 0.4972, 0.013], ["N", 0.998, 0.8324, 0.0147], ["N", 0.0007, 0.3354, 0.016], ["Ga", 0.1665, 0.6665, 0.0551], ["Ga", 0.332, 0.9985, 0.0565], ["Ga", 0.1639, 0.1661, 0.0567], ["Ga", 0.3334, 0.5014, 0.0551], ["Ga", 0.5003, 0.8319, 0.0553], ["Ga", 0.4995, 0.3339, 0.0571], ["Ga", 0.6668, 0.6677, 0.0545], ["Ga", 0.8327, 0.9987, 0.0553], ["Ga", 0.6673, 0.1661, 0.0564], ["Ga", 0.8349, 0.5012, 0.0559], ["Ga", 0.0004, 0.8337, 0.0559], ["Ga", 0.0005, 0.3341, 0.0566], ["N", 0.0, 0.5, 0.0694], ["N", 0.1667, 0.8333, 0.0694], ["N", 0.0, 0.0, 0.0694], ["N", 0.1667, 0.3333, 0.0694], ["N", 0.3333, 0.6667, 0.0694], ["N", 0.3333, 0.1667, 0.0694], ["N", 0.5, 0.5, 0.0694], ["N", 0.6667, 0.8333, 0.0694], ["N", 0.5, 0.0, 0.0694], ["N", 0.6667, 0.3333, 0.0694], ["N", 0.8333, 0.6667, 0.0694], ["N", 0.8333, 0.1667, 0.0694], ["Ga", 0.0, 0.5, 0.1114], ["Ga", 0.1667, 0.8333, 0.1114], ["Ga", 0.0, 0.0, 0.1114], ["Ga", 0.1667, 0.3333, 0.1114], ["Ga", 0.3333, 0.6667, 0.1114], ["Ga", 0.3333, 0.1667, 0.1114], ["Ga", 0.5, 0.5, 0.1114], ["Ga", 0.6667, 0.8333, 0.1114], ["Ga", 0.5, 0.0, 0.1114], ["Ga", 0.6667, 0.3333, 0.1114], ["Ga", 0.8333, 0.6667, 0.1114], ["Ga", 0.8333, 0.1667, 0.1114], ["N", 0.1667, 0.6667, 0.1251], ["N", 0.3333, 1.0, 0.1251], ["N", 0.1667, 0.1667, 0.1251], ["N", 0.3333, 0.5, 0.1251], ["N", 0.5, 0.8333, 0.1251], ["N", 0.5, 0.3333, 0.1251], ["N", 0.6667, 0.6667, 0.1251], ["N", 0.8333, 1.0, 0.1251], ["N", 0.6667, 0.1667, 0.1251], ["N", 0.8333, 0.5, 0.1251], ["N", 0.0, 0.8333, 0.1251], ["N", 1.0, 0.3333, 0.1251], ["Ga", 0.1667, 0.6667, 0.167], ["Ga", 0.3333, 1.0, 0.167], ["Ga", 0.1667, 0.1667, 0.167], ["Ga", 0.3333, 0.5, 0.167], ["Ga", 0.5, 0.8333, 0.167], ["Ga", 0.5, 0.3333, 0.167], ["Ga", 0.6667, 0.6667, 0.167], ["Ga", 0.8333, 1.0, 0.167], ["Ga", 0.6667, 0.1667, 0.167], ["Ga", 0.8333, 0.5, 0.167], ["Ga", 0.0, 0.8333, 0.167], ["Ga", 1.0, 0.3333, 0.167], ["N", 0.0, 0.5, 0.1808], ["N", 0.1667, 0.8333, 0.1808], ["N", 0.0, 0.0, 0.1808], ["N", 0.1667, 0.3333, 0.1808], ["N", 0.3333, 0.6667, 0.1808], ["N", 0.3333, 0.1667, 0.1808], ["N", 0.5, 0.5, 0.1808], ["N", 0.6667, 0.8333, 0.1808], ["N", 0.5, 0.0, 0.1808], ["N", 0.6667, 0.3333, 0.1808], ["N", 0.8333, 0.6667, 0.1808], ["N", 0.8333, 0.1667, 0.1808], ["Ga", 0.0, 0.5, 0.2227], ["Ga", 0.1667, 0.8333, 0.2227], ["Ga", 0.0, 0.0, 0.2227], ["Ga", 0.1667, 0.3333, 0.2227], ["Ga", 0.3333, 0.6667, 0.2227], ["Ga", 0.3333, 0.1667, 0.2227], ["Ga", 0.5, 0.5, 0.2227], ["Ga", 0.6667, 0.8333, 0.2227], ["Ga", 0.5, 0.0, 0.2227], ["Ga", 0.6667, 0.3333, 0.2227], ["Ga", 0.8333, 0.6667, 0.2227], ["Ga", 0.8333, 0.1667, 0.2227], ["N", 0.1667, 0.6667, 0.2364], ["N", 0.3333, 1.0, 0.2364], ["N", 0.1667, 0.1667, 0.2364], ["N", 0.3333, 0.5, 0.2364], ["N", 0.5, 0.8333, 0.2364], ["N", 0.5, 0.3333, 0.2364], ["N", 0.6667, 0.6667, 0.2364], ["N", 0.8333, 1.0, 0.2364], ["N", 0.6667, 0.1667, 0.2364], ["N", 0.8333, 0.5, 0.2364], ["N", 0.0, 0.8333, 0.2364], ["N", 1.0, 0.3333, 0.2364], ["H", 0.3333, 1.0, 0.2583], ["H", 0.1667, 0.1667, 0.2583], ["H", 0.3333, 0.5, 0.2583], ["H", 0.5, 0.8333, 0.2583], ["H", 0.6667, 0.6667, 0.2583], ["H", 0.6667, 0.1667, 0.2583], ["H", 0.8333, 0.5, 0.2583], ["H", 0.0, 0.8333, 0.2583], ["H", 1.0, 0.3333, 0.2583], ["O", 0.8589, 0.642, 0.6437], ["O", 0.047, 0.3727, 0.6891], ["O", 0.4823, 0.0072, 0.9631], ["O", 0.3936, 0.9254, 0.7652], ["O", 0.3295, 0.7222, 0.9598], ["O", 0.2482, 0.9527, 0.8709], ["P", 0.6503, 0.8951, 0.6662], ["O", 0.009, 0.4773, 0.8201], ["N", 0.7388, 0.1594, 0.8634], ["O", 0.8672, 0.6674, 0.9614], ["P", 0.7484, 0.0696, 0.8369], ["O", 0.0449, 0.2674, 0.7817], ["Ti", 0.5972, 0.9936, 0.7717], ["O", 0.4505, 0.1459, 0.7954], ["O", 0.2493, 0.5063, 0.8156], ["P", 0.4064, 0.6376, 0.6577], ["P", 0.1234, 0.5187, 0.6716], ["O", 0.014, 0.0121, 0.6389], ["P", 0.4137, 0.2996, 0.9485], ["Ti", 0.5396, 0.803, 0.8655], ["Ti", 0.3818, 0.1577, 0.8872], ["O", 0.6265, 0.4524, 0.6303], ["O", 0.2139, 0.7564, 0.9042], ["O", 0.7603, 0.9681, 0.6887], ["O", 0.9849, 0.965, 0.9614], ["O", 0.4525, 0.8907, 0.8566], ["O", 0.7726, 0.3949, 0.6603], ["O", 0.2443, 0.3404, 0.7163], ["O", 0.6664, 0.1645, 0.7482], ["Ti", 0.3642, 0.4399, 0.753], ["O", 0.5604, 0.3086, 0.892], ["O", 0.9986, 0.4577, 0.9605], ["O", 0.0757, 0.4866, 0.6399], ["O", 0.7875, 0.0191, 0.9135], ["O", 0.5322, 0.746, 0.6778], ["O", 0.3581, 0.2868, 0.773], ["Ti", 0.9479, 0.8197, 0.9394], ["P", 0.4821, 0.2615, 0.7749], ["P", 0.0143, 0.1563, 0.8041], ["O", 0.7062, 0.8607, 0.6393], ["O", 0.5664, 0.7957, 0.906], ["O", 0.3802, 0.7275, 0.6361], ["P", 0.1435, 0.0838, 0.6582], ["N", 0.3961, 0.0401, 0.9182], ["Ti", 0.6124, 0.7006, 0.7665], ["O", 0.151, 0.3473, 0.9622], ["O", 0.2803, 0.8831, 0.8133], ["O", 0.4539, 0.547, 0.6421], ["Ti", 0.4513, 0.0165, 0.8288], ["Ti", 0.6845, 0.3122, 0.8665], ["O", 0.7315, 0.4049, 0.7286], ["P", 0.2698, 0.2738, 0.8452], ["O", 0.7646, 0.4622, 0.8431], ["Ti", 0.9434, 0.5802, 0.8322], ["O", 0.1426, 0.8721, 0.7704], ["N", 0.2783, 0.5615, 0.6778], ["P", 0.0119, 0.3298, 0.9509], ["O", 0.8516, 0.6554, 0.7466], ["P", 0.1412, 0.8163, 0.8842], ["O", 0.1593, 0.2255, 0.8215], ["N", 0.2345, 0.179, 0.8708], ["P", 0.2539, 0.8389, 0.7813], ["Ti", 0.8167, 0.2062, 0.9018], ["O", 0.9127, 0.6446, 0.7978], ["P", 0.7003, 0.8717, 0.9253], ["Ti", 0.2984, 0.8409, 0.939], ["Ti", 0.9592, 0.8517, 0.7743], ["O", 0.7103, 0.7801, 0.7269], ["Ti", 0.0387, 0.7673, 0.6718], ["N", 0.8994, 0.1366, 0.8254], ["O", 0.9703, 0.9355, 0.7411], ["O", 0.2393, 0.4957, 0.7572], ["O", 0.2992, 0.1858, 0.9669], ["O", 0.0032, 0.3102, 0.9185], ["O", 0.041, 0.8356, 0.9043], ["O", 0.4806, 0.6622, 0.8389], ["O", 0.6575, 0.5266, 0.6814], ["O", 0.7812, 0.793, 0.922], ["O", 0.4846, 0.2229, 0.7411], ["P", 0.7277, 0.5032, 0.6561], ["O", 0.9482, 0.4525, 0.765], ["O", 0.5381, 0.5422, 0.7364], ["O", 0.577, 0.978, 0.6595], ["O", 0.2803, 0.1534, 0.6411], ["O", 0.5376, 0.8109, 0.7688], ["O", 0.6278, 0.3882, 0.7807], ["O", 0.1343, 0.2132, 0.6713], ["O", 0.1971, 0.6827, 0.7801], ["O", 0.8868, 0.1956, 0.9637], ["O", 0.8144, 0.1919, 0.6395], ["O", 0.3627, 0.2829, 0.9187], ["O", 0.6702, 0.1618, 0.9291], ["O", 0.4794, 0.4474, 0.9609], ["P", 0.6292, 0.2478, 0.728], ["O", 0.6556, 0.8643, 0.9571], ["Ti", 0.113, 0.481, 0.7849], ["N", 0.4693, 0.5528, 0.7881], ["O", 0.0739, 0.6181, 0.6835], ["O", 0.9841, 0.1642, 0.7155], ["O", 0.7735, 0.779, 0.7856], ["O", 0.7703, 0.0169, 0.7566], ["Ti", 0.6717, 0.1836, 0.6592], ["P", 0.5248, 0.1194, 0.9385], ["P", 0.3984, 0.5337, 0.8188], ["O", 0.4876, 0.1601, 0.8518], ["O", 0.162, 0.8437, 0.9599], ["O", 0.0557, 0.7085, 0.8611], ["O", 0.5425, 0.2624, 0.953], ["N", 0.403, 0.4108, 0.8372], ["N", 0.6282, 0.0421, 0.8122], ["P", 0.1092, 0.2759, 0.7005], ["O", 0.6039, 0.1899, 0.6976], ["O", 0.8931, 0.7427, 0.6936], ["O", 0.8196, 0.3667, 0.8945], ["O", 0.0102, 0.0219, 0.7941], ["Ti", 0.8435, 0.9797, 0.7276], ["Ti", 0.8234, 0.5041, 0.7686], ["Ti", 0.7376, 0.637, 0.7162], ["O", 0.7084, 0.9204, 0.8499], ["O", 0.1349, 0.9794, 0.6804], ["O", 0.1318, 0.8107, 0.639], ["O", 0.5512, 0.1678, 0.6308]]}, "structure_after_r2scan": {"lattice_angstrom": [[9.567, 5.524, 0.0], [-9.567, 5.524, 0.0], [0.0, 0.0, 46.644]], "sites_fractional": [["Ga", 0.0089, 0.4976, 0.6041], ["Ga", 0.163, 0.8286, 0.6018], ["Ga", 0.9963, 0.998, 0.6], ["Ga", 0.1685, 0.3374, 0.5956], ["Ga", 0.3392, 0.6747, 0.5995], ["Ga", 0.3259, 0.1603, 0.6026], ["Ga", 0.5038, 0.4987, 0.6056], ["Ga", 0.6678, 0.836, 0.5999], ["Ga", 0.5057, 0.0161, 0.601], ["Ga", 0.6532, 0.3256, 0.6023], ["Ga", 0.836, 0.6614, 0.6033], ["Ga", 0.8309, 0.1673, 0.6016], ["N", 0.1675, 0.6644, 0.5877], ["N", 0.3294, 0.9969, 0.5884], ["N", 0.1641, 0.167, 0.5874], ["N", 0.3374, 0.5039, 0.5877], ["N", 0.5059, 0.8458, 0.5872], ["N", 0.4866, 0.3263, 0.5876], ["N", 0.6684, 0.6649, 0.5894], ["N", 0.8342, 0.0031, 0.5872], ["N", 0.6722, 0.1732, 0.5854], ["N", 0.8374, 0.4946, 0.59], ["N", 0.996, 0.8301, 0.5878], ["N", 0.9993, 0.3315, 0.5874], ["Ga", 0.166, 0.666, 0.5461], ["Ga", 0.3329, 0.9996, 0.5463], ["Ga", 0.167, 0.166, 0.5453], ["Ga", 0.3358, 0.5016, 0.5456], ["Ga", 0.5016, 0.8364, 0.5456], ["Ga", 0.498, 0.3326, 0.5463], ["Ga", 0.667, 0.6654, 0.5469], ["Ga", 0.8335, 0.0011, 0.5457], ["Ga", 0.6674, 0.1677, 0.545], ["Ga", 0.8341, 0.4988, 0.5473], ["Ga", 0.9988, 0.8319, 0.5461], ["Ga", 0.9981, 0.3332, 0.5455], ["N", 0.0, 0.5, 0.5321], ["N", 0.1667, 0.8333, 0.5321], ["N", 0.0, 0.0, 0.5321], ["N", 0.1667, 0.3333, 0.5321], ["N", 0.3333, 0.6667, 0.5321], ["N", 0.3333, 0.1667, 0.5321], ["N", 0.5, 0.5, 0.5321], ["N", 0.6667, 0.8333, 0.5321], ["N", 0.5, 0.0, 0.5321], ["N", 0.6667, 0.3333, 0.5321], ["N", 0.8333, 0.6667, 0.5321], ["N", 0.8333, 0.1667, 0.5321], ["Ga", 0.0, 0.5, 0.4902], ["Ga", 0.1667, 0.8333, 0.4902], ["Ga", 0.0, 0.0, 0.4902], ["Ga", 0.1667, 0.3333, 0.4902], ["Ga", 0.3333, 0.6667, 0.4902], ["Ga", 0.3333, 0.1667, 0.4902], ["Ga", 0.5, 0.5, 0.4902], ["Ga", 0.6667, 0.8333, 0.4902], ["Ga", 0.5, 0.0, 0.4902], ["Ga", 0.6667, 0.3333, 0.4902], ["Ga", 0.8333, 0.6667, 0.4902], ["Ga", 0.8333, 0.1667, 0.4902], ["N", 0.1667, 0.6667, 0.4764], ["N", 0.3333, 1.0, 0.4764], ["N", 0.1667, 0.1667, 0.4764], ["N", 0.3333, 0.5, 0.4764], ["N", 0.5, 0.8333, 0.4764], ["N", 0.5, 0.3333, 0.4764], ["N", 0.6667, 0.6667, 0.4764], ["N", 0.8333, 1.0, 0.4764], ["N", 0.6667, 0.1667, 0.4764], ["N", 0.8333, 0.5, 0.4764], ["N", 0.0, 0.8333, 0.4764], ["N", 1.0, 0.3333, 0.4764], ["Ga", 0.1667, 0.6667, 0.4345], ["Ga", 0.3333, 1.0, 0.4345], ["Ga", 0.1667, 0.1667, 0.4345], ["Ga", 0.3333, 0.5, 0.4345], ["Ga", 0.5, 0.8333, 0.4345], ["Ga", 0.5, 0.3333, 0.4345], ["Ga", 0.6667, 0.6667, 0.4345], ["Ga", 0.8333, 1.0, 0.4345], ["Ga", 0.6667, 0.1667, 0.4345], ["Ga", 0.8333, 0.5, 0.4345], ["Ga", 0.0, 0.8333, 0.4345], ["Ga", 1.0, 0.3333, 0.4345], ["N", 0.0, 0.5, 0.4208], ["N", 0.1667, 0.8333, 0.4208], ["N", 0.0, 0.0, 0.4208], ["N", 0.1667, 0.3333, 0.4208], ["N", 0.3333, 0.6667, 0.4208], ["N", 0.3333, 0.1667, 0.4208], ["N", 0.5, 0.5, 0.4208], ["N", 0.6667, 0.8333, 0.4208], ["N", 0.5, 0.0, 0.4208], ["N", 0.6667, 0.3333, 0.4208], ["N", 0.8333, 0.6667, 0.4208], ["N", 0.8333, 0.1667, 0.4208], ["Ga", 0.0, 0.5, 0.3788], ["Ga", 0.1667, 0.8333, 0.3788], ["Ga", 0.0, 0.0, 0.3788], ["Ga", 0.1667, 0.3333, 0.3788], ["Ga", 0.3333, 0.6667, 0.3788], ["Ga", 0.3333, 0.1667, 0.3788], ["Ga", 0.5, 0.5, 0.3788], ["Ga", 0.6667, 0.8333, 0.3788], ["Ga", 0.5, 0.0, 0.3788], ["Ga", 0.6667, 0.3333, 0.3788], ["Ga", 0.8333, 0.6667, 0.3788], ["Ga", 0.8333, 0.1667, 0.3788], ["N", 0.1667, 0.6667, 0.3651], ["N", 0.3333, 1.0, 0.3651], ["N", 0.1667, 0.1667, 0.3651], ["N", 0.3333, 0.5, 0.3651], ["N", 0.5, 0.8333, 0.3651], ["N", 0.5, 0.3333, 0.3651], ["N", 0.6667, 0.6667, 0.3651], ["N", 0.8333, 1.0, 0.3651], ["N", 0.6667, 0.1667, 0.3651], ["N", 0.8333, 0.5, 0.3651], ["N", 0.0, 0.8333, 0.3651], ["N", 1.0, 0.3333, 0.3651], ["H", 0.3333, 1.0, 0.3432], ["H", 0.1667, 0.1667, 0.3432], ["H", 0.3333, 0.5, 0.3432], ["H", 0.5, 0.8333, 0.3432], ["H", 0.6667, 0.6667, 0.3432], ["H", 0.6667, 0.1667, 0.3432], ["H", 0.8333, 0.5, 0.3432], ["H", 0.0, 0.8333, 0.3432], ["H", 1.0, 0.3333, 0.3432], ["Ga", 0.001, 0.4961, 0.9988], ["Ga", 0.1645, 0.8328, 0.9994], ["Ga", 0.001, 0.9991, 0.9996], ["Ga", 0.1693, 0.335, 0.0016], ["Ga", 0.3344, 0.6724, 0.9974], ["Ga", 0.3285, 0.1643, 0.004], ["Ga", 0.5016, 0.4986, 0.0002], ["Ga", 0.6701, 0.8369, 0.9966], ["Ga", 0.5019, 0.9994, 0.0024], ["Ga", 0.6624, 0.3305, 0.0025], ["Ga", 0.8402, 0.669, 0.9987], ["Ga", 0.8429, 0.1697, 0.0016], ["N", 0.1647, 0.6654, 0.0128], ["N", 0.3338, 0.9987, 0.0144], ["N", 0.1625, 0.1663, 0.0152], ["N", 0.3382, 0.5061, 0.0126], ["N", 0.5045, 0.8336, 0.0133], ["N", 0.5004, 0.3325, 0.0155], ["N", 0.6698, 0.6684, 0.0113], ["N", 0.8331, 0.9979, 0.0134], ["N", 0.6714, 0.1686, 0.0132], ["N", 0.8323, 0.4964, 0.0123], ["N", 0.0023, 0.8341, 0.0148], ["N", 0.0042, 0.3367, 0.016], ["Ga", 0.1664, 0.6664, 0.0548], ["Ga", 0.3324, 0.9987, 0.0561], ["Ga", 0.1645, 0.1662, 0.0563], ["Ga", 0.3339, 0.5016, 0.055], ["Ga", 0.5009, 0.8321, 0.0551], ["Ga", 0.5002, 0.3338, 0.0568], ["Ga", 0.6678, 0.668, 0.0543], ["Ga", 0.8331, 0.9987, 0.0551], ["Ga", 0.6679, 0.167, 0.0559], ["Ga", 0.8344, 0.5005, 0.0551], ["Ga", 0.0007, 0.8338, 0.0557], ["Ga", 0.0008, 0.3344, 0.0565], ["N", 0.0, 0.5, 0.0694], ["N", 0.1667, 0.8333, 0.0694], ["N", 0.0, 0.0, 0.0694], ["N", 0.1667, 0.3333, 0.0694], ["N", 0.3333, 0.6667, 0.0694], ["N", 0.3333, 0.1667, 0.0694], ["N", 0.5, 0.5, 0.0694], ["N", 0.6667, 0.8333, 0.0694], ["N", 0.5, 0.0, 0.0694], ["N", 0.6667, 0.3333, 0.0694], ["N", 0.8333, 0.6667, 0.0694], ["N", 0.8333, 0.1667, 0.0694], ["Ga", 0.0, 0.5, 0.1114], ["Ga", 0.1667, 0.8333, 0.1114], ["Ga", 0.0, 0.0, 0.1114], ["Ga", 0.1667, 0.3333, 0.1114], ["Ga", 0.3333, 0.6667, 0.1114], ["Ga", 0.3333, 0.1667, 0.1114], ["Ga", 0.5, 0.5, 0.1114], ["Ga", 0.6667, 0.8333, 0.1114], ["Ga", 0.5, 0.0, 0.1114], ["Ga", 0.6667, 0.3333, 0.1114], ["Ga", 0.8333, 0.6667, 0.1114], ["Ga", 0.8333, 0.1667, 0.1114], ["N", 0.1667, 0.6667, 0.1251], ["N", 0.3333, 1.0, 0.1251], ["N", 0.1667, 0.1667, 0.1251], ["N", 0.3333, 0.5, 0.1251], ["N", 0.5, 0.8333, 0.1251], ["N", 0.5, 0.3333, 0.1251], ["N", 0.6667, 0.6667, 0.1251], ["N", 0.8333, 1.0, 0.1251], ["N", 0.6667, 0.1667, 0.1251], ["N", 0.8333, 0.5, 0.1251], ["N", 0.0, 0.8333, 0.1251], ["N", 1.0, 0.3333, 0.1251], ["Ga", 0.1667, 0.6667, 0.167], ["Ga", 0.3333, 1.0, 0.167], ["Ga", 0.1667, 0.1667, 0.167], ["Ga", 0.3333, 0.5, 0.167], ["Ga", 0.5, 0.8333, 0.167], ["Ga", 0.5, 0.3333, 0.167], ["Ga", 0.6667, 0.6667, 0.167], ["Ga", 0.8333, 1.0, 0.167], ["Ga", 0.6667, 0.1667, 0.167], ["Ga", 0.8333, 0.5, 0.167], ["Ga", 0.0, 0.8333, 0.167], ["Ga", 1.0, 0.3333, 0.167], ["N", 0.0, 0.5, 0.1808], ["N", 0.1667, 0.8333, 0.1808], ["N", 0.0, 0.0, 0.1808], ["N", 0.1667, 0.3333, 0.1808], ["N", 0.3333, 0.6667, 0.1808], ["N", 0.3333, 0.1667, 0.1808], ["N", 0.5, 0.5, 0.1808], ["N", 0.6667, 0.8333, 0.1808], ["N", 0.5, 0.0, 0.1808], ["N", 0.6667, 0.3333, 0.1808], ["N", 0.8333, 0.6667, 0.1808], ["N", 0.8333, 0.1667, 0.1808], ["Ga", 0.0, 0.5, 0.2227], ["Ga", 0.1667, 0.8333, 0.2227], ["Ga", 0.0, 0.0, 0.2227], ["Ga", 0.1667, 0.3333, 0.2227], ["Ga", 0.3333, 0.6667, 0.2227], ["Ga", 0.3333, 0.1667, 0.2227], ["Ga", 0.5, 0.5, 0.2227], ["Ga", 0.6667, 0.8333, 0.2227], ["Ga", 0.5, 0.0, 0.2227], ["Ga", 0.6667, 0.3333, 0.2227], ["Ga", 0.8333, 0.6667, 0.2227], ["Ga", 0.8333, 0.1667, 0.2227], ["N", 0.1667, 0.6667, 0.2364], ["N", 0.3333, 1.0, 0.2364], ["N", 0.1667, 0.1667, 0.2364], ["N", 0.3333, 0.5, 0.2364], ["N", 0.5, 0.8333, 0.2364], ["N", 0.5, 0.3333, 0.2364], ["N", 0.6667, 0.6667, 0.2364], ["N", 0.8333, 1.0, 0.2364], ["N", 0.6667, 0.1667, 0.2364], ["N", 0.8333, 0.5, 0.2364], ["N", 0.0, 0.8333, 0.2364], ["N", 1.0, 0.3333, 0.2364], ["H", 0.3333, 1.0, 0.2583], ["H", 0.1667, 0.1667, 0.2583], ["H", 0.3333, 0.5, 0.2583], ["H", 0.5, 0.8333, 0.2583], ["H", 0.6667, 0.6667, 0.2583], ["H", 0.6667, 0.1667, 0.2583], ["H", 0.8333, 0.5, 0.2583], ["H", 0.0, 0.8333, 0.2583], ["H", 1.0, 0.3333, 0.2583], ["O", 0.854, 0.6342, 0.6451], ["O", 0.0512, 0.3549, 0.6888], ["O", 0.5033, 0.0095, 0.9628], ["O", 0.3959, 0.908, 0.7635], ["O", 0.3401, 0.7271, 0.9602], ["O", 0.274, 0.9451, 0.8674], ["P", 0.6615, 0.8782, 0.6679], ["O", 0.0288, 0.4761, 0.8223], ["N", 0.753, 0.1501, 0.8616], ["O", 0.892, 0.6789, 0.9616], ["P", 0.738, 0.0511, 0.8344], ["O", 0.0884, 0.272, 0.7876], ["Ti", 0.5914, 0.9751, 0.7736], ["O", 0.4315, 0.1136, 0.7977], ["O", 0.2724, 0.5324, 0.815], ["P", 0.4102, 0.6263, 0.6585], ["P", 0.1265, 0.5018, 0.6719], ["O", 0.0097, 0.0006, 0.6391], ["P", 0.4337, 0.307, 0.9486], ["Ti", 0.5542, 0.7834, 0.8657], ["Ti", 0.4087, 0.1653, 0.8865], ["O", 0.6252, 0.4411, 0.6311], ["O", 0.2342, 0.7613, 0.9048], ["O", 0.7834, 0.9305, 0.6877], ["O", 0.0043, 0.9733, 0.9613], ["O", 0.4574, 0.863, 0.8592], ["O", 0.7738, 0.3837, 0.6597], ["O", 0.2463, 0.3258, 0.7172], ["O", 0.6726, 0.157, 0.7516], ["Ti", 0.37, 0.4232, 0.7551], ["O", 0.5848, 0.3162, 0.8906], ["O", 0.9995, 0.4523, 0.9602], ["O", 0.086, 0.4708, 0.6394], ["O", 0.7977, 0.0167, 0.914], ["O", 0.5408, 0.7274, 0.6781], ["O", 0.3559, 0.2674, 0.7753], ["Ti", 0.9757, 0.8313, 0.9393], ["P", 0.4754, 0.2356, 0.7781], ["P", 0.0139, 0.1497, 0.8078], ["O", 0.7033, 0.8526, 0.6384], ["O", 0.5853, 0.784, 0.9063], ["O", 0.3919, 0.7224, 0.637], ["P", 0.1388, 0.065, 0.6587], ["N", 0.4155, 0.0472, 0.9185], ["Ti", 0.6254, 0.6931, 0.7696], ["O", 0.1601, 0.3521, 0.9626], ["O", 0.2825, 0.8431, 0.8127], ["O", 0.4483, 0.5294, 0.6423], ["Ti", 0.4305, 0.9851, 0.8333], ["Ti", 0.6985, 0.3055, 0.864], ["O", 0.7291, 0.3956, 0.7324], ["P", 0.2423, 0.2526, 0.8495], ["O", 0.7766, 0.4534, 0.8406], ["Ti", 0.961, 0.577, 0.834], ["O", 0.1525, 0.8709, 0.7722], ["N", 0.2832, 0.5537, 0.679], ["P", 0.0189, 0.3274, 0.9507], ["O", 0.8431, 0.6351, 0.7521], ["P", 0.1633, 0.8204, 0.8842], ["O", 0.0908, 0.2085, 0.839], ["N", 0.2435, 0.1635, 0.8739], ["P", 0.2561, 0.8224, 0.7799], ["Ti", 0.8322, 0.203, 0.8992], ["O", 0.9297, 0.6432, 0.8005], ["P", 0.7182, 0.868, 0.9251], ["Ti", 0.3147, 0.8488, 0.9392], ["Ti", 0.9699, 0.8497, 0.7805], ["O", 0.7152, 0.7552, 0.7299], ["Ti", 0.0347, 0.7463, 0.6734], ["N", 0.8593, 0.1097, 0.8121], ["O", 0.9734, 0.9256, 0.747], ["O", 0.2505, 0.4871, 0.758], ["O", 0.3133, 0.1941, 0.9661], ["O", 0.0148, 0.3072, 0.9186], ["O", 0.0804, 0.8627, 0.9044], ["O", 0.4963, 0.6302, 0.8422], ["O", 0.6562, 0.5092, 0.6829], ["O", 0.8086, 0.7992, 0.9215], ["O", 0.4838, 0.2037, 0.7438], ["P", 0.7263, 0.491, 0.6571], ["O", 0.9432, 0.43, 0.7695], ["O", 0.5422, 0.5189, 0.7382], ["O", 0.5952, 0.9704, 0.6677], ["O", 0.2751, 0.1294, 0.6413], ["O", 0.5414, 0.7932, 0.7758], ["O", 0.6225, 0.3577, 0.7853], ["O", 0.1391, 0.1975, 0.6721], ["O", 0.1889, 0.6671, 0.7743], ["O", 0.8978, 0.1919, 0.9641], ["O", 0.8107, 0.1775, 0.6403], ["O", 0.3947, 0.2978, 0.9183], ["O", 0.6906, 0.172, 0.9286], ["O", 0.4999, 0.4537, 0.9617], ["P", 0.6313, 0.2363, 0.7312], ["O", 0.6723, 0.8565, 0.957], ["Ti", 0.126, 0.4766, 0.7855], ["N", 0.4819, 0.5352, 0.7897], ["O", 0.07, 0.595, 0.6832], ["O", 0.987, 0.1456, 0.7163], ["O", 0.7837, 0.7766, 0.7904], ["O", 0.753, 0.9896, 0.753], ["Ti", 0.6709, 0.1694, 0.6612], ["P", 0.5457, 0.1241, 0.9386], ["P", 0.4022, 0.5195, 0.8193], ["O", 0.5039, 0.1532, 0.8526], ["O", 0.1776, 0.8531, 0.9598], ["O", 0.0635, 0.7048, 0.8641], ["O", 0.5596, 0.2638, 0.9554], ["N", 0.3665, 0.3733, 0.8343], ["N", 0.6002, 0.0141, 0.8146], ["P", 0.1118, 0.258, 0.7014], ["O", 0.6123, 0.186, 0.7002], ["O", 0.9, 0.708, 0.6981], ["O", 0.8397, 0.3633, 0.8914], ["O", 0.0372, 0.0255, 0.8017], ["Ti", 0.8457, 0.9553, 0.7283], ["Ti", 0.8217, 0.4849, 0.7739], ["Ti", 0.7326, 0.6018, 0.7208], ["O", 0.716, 0.9099, 0.8484], ["O", 0.1237, 0.9585, 0.6809], ["O", 0.1285, 0.7927, 0.6393], ["O", 0.5463, 0.1446, 0.6332]]}, "definitions": "The barrier for holes is the channel's valence edge less the insulator's, and that for electrons is the insulator's conduction edge less the channel's. By our own rule, the glass's valence edge passes over one filled level for every 20 anions, which in oxides usually puts it 0.2 to 0.7 eV under the highest, and with nitrogen can put it further. Its conduction edge passes over up to as many empty levels that are spread over fewer than ten atoms.", "run_times": ["r²SCAN and HSE06 on the channel's crystal (4 atoms): 11 s on 16 vCPUs (Intel Xeon).", "melt, quench and vibrations of the glass with PET-MAD, 6 runs (107 atoms): 1,979 to 2,459 s each on 4 vCPUs (AMD EPYC).", "r²SCAN relaxation of the glass in the DFT code, 6 runs (107 atoms): 301 to 857 s each on 16 vCPUs (Intel Xeon).", "levels of the glass in the DFT code, once with HSE06 and twice with dielectric-dependent PBE0, 6 runs (107 atoms): 351 to 871 s each on 16 vCPUs (Intel Xeon).", "melt and quench of the insulator on the channel with PET-MAD, 10 runs (290 atoms): 789 to 1,749 s each on 16 vCPUs (AMD EPYC, Intel Xeon).", "r²SCAN relaxation of the stack in the DFT code, 10 runs (380 atoms): 482 to 1,601 s each on 16 vCPUs (Intel Xeon)."]}